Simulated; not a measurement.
{"formula": "TlNpO2(CO3)", "space_group": "P6_3/mmc", "property": "Bader charges", "method": {"name": "r²SCAN+U (U = 1 eV on Np), with Bader's analysis of the density", "program": "our DFT code", "known_error": "In our tests on over 100 crystals, our DFT code's and VASP's mean charges of an element differed by 0.01 e in the median, and by about 0.3 e at most, in perchlorates, where our DFT code's match a calculation with all the electrons."}, "notes": ["Sites are numbered by element in the order of the structure's list, and are given only where an element's atoms differ by 0.05 e or more.", "A Bader charge is not an oxidation state: in a salt it's usually smaller, and in an alloy it also counts how the atoms share the space.", "Our own script averages the atoms' charges, and gives any maximum of the density on a bond between two like atoms of a non-metal or metalloid to those atoms.", "The values leave out spin–orbit coupling.", "The remaining notes are on the crystal's structure and ground state.", "The ground state's moments on neptunium are the spins alone, without the orbital moments that spin–orbit coupling brings. The real moments on neptunium, and their order, may be quite different, or they may vanish.", "r²SCAN+U can choose the wrong magnetic order, or give one to a crystal that really has none."], "caution": "The crystal's structure or ground state is in some doubt; see the notes after the results.", "values": {"mean_charges_e": {"Tl": 0.86, "Np": 2.65, "C": 2.35, "O": -1.17}, "charges_of_unlike_sites_e": {"O1": -0.99, "O2": -1.29}, "mean_basin_volumes_Å3": {"Tl": 28.0, "Np": 15.7, "C": 3.3, "O": 15.0}}, "structure": {"cell": {"a": 5.126, "c": 10.746}, "sites": [["Tl", "2a", 0, 0, 0], ["Np", "2c", "1/3", "2/3", 0.25], ["C", "2d", "1/3", "2/3", 0.75], ["O", "4f", "1/3", "2/3", 0.0806], ["O", "6h", 0.8113, 0.6226, 0.25]], "relaxed_in": "r²SCAN+U (U = 1 eV on Np)", "starting_structure": "a guess, made by putting other elements into another crystal's structure, and relaxing or resizing it with learned potentials"}, "ground_state": {"method": "r²SCAN+U", "program": "our DFT code", "energy_above_hull_meV_per_atom": 0, "magnetic_order": "antiferromagnetic", "kind_of_order_is_decided_in_this_method": false}, "notes_on_the_results": {"notes": ["The remaining notes are on the crystal's structure and ground state.", "The magnetic order is undecided, since the lowest states are too close to rank with confidence.", "An order of the f orbitals shifts atoms by up to 0.06 Å, which is averaged out in the structure that is given."]}, "run_times": {"this_property": ["Our DFT code, r²SCAN+U single point with Bader charges (16 atoms, 180 k-points, spin-polarised): 70 s on 16 vCPUs (Intel Xeon)."]}}